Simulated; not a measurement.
{"property": "migration barrier of a dopant or an impurity", "host": "InGaZnO4", "host_structure": "ordered crystalline", "guest": "Zr", "defect": "interstitial Zr", "charge": 4, "unpaired_electrons": 0, "choice_of_charge": "A rough first look in r²SCAN tried the charges +4, +3 and +2, and set aside +3 and +2, for which it had no lowest form that held its carriers. This one was taken as the only one left. It needn't be the stable one at a given Fermi level.", "definition": "The highest point of the lowest path that was found on which the guest can travel without end in at least one direction, counted from the defect's lowest form (a form is a relaxed local minimum), at a fixed charge and spin. As for diffusion in equilibrium, the path needn't pass through that form, though a guest that starts there has to get out of it first. The guest may take a host atom's site while that atom stays beside it (within 3.3 Å for the lowest form, unless the path has a lower one, and about 4.6 Å on the way, or 0.3 Å more in the larger cell). It leaves out the energy to form the defect, and any trapping at others.", "method": "Plane-wave PAW DFT in our DFT code, on the host's r²SCAN lattice, with the supercell fixed and all atoms free. Forms were relaxed from many starts and joined by climbing-image elastic bands, in r²SCAN at 420 eV, in 84 sites with one mean-value k-point. The search then went on from its low forms and hops in 252 sites with one mean-value k-point. In all it took 282 relaxations and 228 bands in r²SCAN. r²SCAN's barrier is from single points on the deciding structures, at 520 eV with 2×2×2 k-points. HSE06's adds to each of those the change from r²SCAN to HSE06 in the 84-site cell, where both relaxed the forms and the bands. HSE06 had no search of its own. The barrier has no spin polarisation. Single points at 420 eV, with the searches' k-points, then tested the lowest form and the highest saddle against r²SCAN's triplet and, if that lay under 2.5 eV above, against a start with opposite spins. Warnings about magnetism can come from those. A charged cell has a uniform background, and no correction, which would nearly cancel in a barrier. There is no zero-point, thermal, spin–orbit or added dispersion term.", "known_errors": "Against measured barriers of interstitials, r²SCAN missed 13 in covalent semiconductors, mostly silicon, by 0.11 eV on average (at worst 0.75 too low); 5 of H, Li and He in TiO₂, SnO₂ and In₂O₃ by 0.42 eV on average (at worst 1.15 too low); and 10 loosely measured ones, most in nitrides, by 0.43 eV on average (at worst 1.15 too low). HSE06 did about as well. None was of a halogen or in HfO₂, ZrO₂ or Al₂O₃, and a measured barrier can include trapping or be along a harder direction. The search can miss a lower form or path. A second one, with other random starts and twice the effort, moved 3 of 97 barriers by over 0.1 eV. VASP, on the same structures, came within 0.02 eV of 18 r²SCAN barriers of closed-shell defects in hosts with a gap, on average, and 0.11 at worst.", "doubts": ["Some of these results are doubtful; see the notes after them."], "migration_barrier_eV": {"r2SCAN": 1.54, "HSE06": 1.61}, "r2SCAN_barrier_is_for_travel": "along [0 1 0]", "directions": {"about": "These are r²SCAN's as relaxed, and those by extent count from form A. Directions and planes are in the conventional cell, and stand for their equivalents, which together may span more dimensions than one path does. All but the lowest had a lighter search, and so are upper bounds.", "r2SCAN_barriers_by_extent_of_travel_eV": {"along [0 1 0]": 1.54, "within the (1 0 -1) plane": 2.04, "in all three dimensions": 2.13}, "if_it_never_rests_on_a_host_site": {"r2SCAN_barrier_eV": 1.38, "from_a_form_whose_r2SCAN_energy_is_eV": 0.16, "which_is": "Zr 0.7 Å from a site of In, with a displaced In atom 3.1 Å from it. Nearest to the guest are 6 O at 2.05 to 2.22 Å."}}, "path": {"about": "Structures and energies here are r²SCAN's as relaxed, before the final single points, and energies count from form A. A letter stands for all of a form's copies by symmetry, and a hop may be taken either way. Up to five of the lowest forms are listed, with those on the path. Other atoms than those named may lie well off their sites.", "forms": {"A": {"r2SCAN_energy_eV": 0.0, "is": "Zr on a site of Ga, with a displaced Ga atom 2.9 Å from it. Nearest to the guest are 5 O at 1.96 to 2.15 Å."}, "B": {"r2SCAN_energy_eV": 0.11, "is": "Zr on a site of Ga, with a displaced Ga atom 3.2 Å from it. Nearest to the guest are 5 O at 1.96 to 2.14 Å."}, "C": {"r2SCAN_energy_eV": 0.16, "is": "Zr 0.7 Å from a site of In, with a displaced In atom 3.1 Å from it. Nearest to the guest are 6 O at 2.05 to 2.22 Å."}, "D": {"r2SCAN_energy_eV": 0.21, "is": "Zr between the sites. Nearest to the guest are 6 O at 1.98 to 2.26 Å."}, "E": {"r2SCAN_energy_eV": 0.22, "is": "Zr 0.5 Å from a site of In, with a displaced In atom 3.0 Å from it. Nearest to the guest are 4 O at 2.05 to 2.11 Å and 3 O at 2.32 to 2.50 Å."}, "F": {"r2SCAN_energy_eV": 0.45, "is": "Zr 0.7 Å from a site of In, with a displaced In atom 3.1 Å from it. Nearest to the guest are 7 O at 2.05 to 2.34 Å."}, "G": {"r2SCAN_energy_eV": 1.37, "is": "Zr between the sites, with a displaced In atom 2.8 Å from it. Nearest to the guest are 4 O at 1.99 to 2.02 Å and 1 O at 2.22 Å."}}, "hops": [{"hop": 1, "between": ["C", "F"], "largest_moves": "In by 3.0 Å", "r2SCAN_energies_along_it_eV": [0.16, 0.36, 0.89, 1.46, 1.45, 1.45, 1.52, 0.9, 0.45]}, {"hop": 2, "between": ["G", "C"], "largest_moves": "In by 1.4 Å and Zr by 0.7 Å", "r2SCAN_energies_along_it_eV": [1.37, 1.44, 1.15, 0.49, 0.16]}, {"hop": 3, "between": ["D", "G"], "largest_moves": "Zr by 1.5 Å", "r2SCAN_energies_along_it_eV": [0.21, 0.48, 1.14, 1.54, 1.47, 1.37], "is_the_highest": true}], "a_sequence_of_hops_that_repeats": [1, 1, 2, 3, 3, 2], "at_the_highest_saddle": "Nearest to the guest are 6 O at 1.97 to 2.34 Å.", "r2SCAN_top_of_the_lowest_path_found_that_passes_through_A_as_relaxed_eV": 1.89}, "r2SCAN_as_relaxed_by_sites_in_the_supercell_eV": {"84": 1.53, "252": 1.54, "84, for the larger cell's form and saddle": 1.46}, "structures": {"about": "The cells are the host's r²SCAN ones. The atoms are those within 4.5 Å of the guest, in Å from it, as r²SCAN relaxed them. The saddle needn't lie beside the lowest form.", "space_group": "P2/m (10)", "conventional_cell_ang": [[5.758, 0.0, 0.0], [0.0, 3.296, 0.0], [-2.003, 0.0, 8.598]], "supercell_ang": [[7.76, 9.887, -8.598], [7.76, -9.887, -8.598], [-9.513, 9.887, -8.598]], "lowest_form": ["Zr 0.00 0.00 0.00", "O -0.85 -1.76 0.01", "O -0.85 1.76 0.01", "O 2.07 0.00 0.01", "O 0.25 0.00 2.06", "O 0.36 0.00 -2.12", "Ga 2.22 0.00 -1.82", "Zn -0.88 -1.73 2.53", "Zn -0.88 1.73 2.53", "Ga 2.09 0.00 2.54", "Zn -2.84 -1.69 -0.27", "Zn -2.84 1.69 -0.27", "Ga 0.16 -3.38 -0.18", "Ga 0.16 3.38 -0.18", "Zn 3.17 -1.84 -0.01", "Zn 3.17 1.84 -0.01", "O -3.72 0.00 0.14", "In -0.79 1.70 -3.31", "In -0.79 -1.70 -3.31", "O -2.63 -1.63 -2.24", "O -2.63 1.63 -2.24", "O 0.17 -3.28 1.99", "O 0.17 3.28 1.99", "O -2.80 -1.65 2.11", "O -2.80 1.65 2.11", "O 1.99 -3.32 0.13", "O 1.99 3.32 0.13", "O 0.19 -3.26 -2.12", "O 0.19 3.26 -2.12", "O 2.92 -1.62 2.09", "O 2.92 1.62 2.09", "O 3.05 -1.57 -2.19", "O 3.05 1.57 -2.19", "Ga -3.72 0.00 2.34"], "highest_saddle": ["Zr 0.00 0.00 0.00", "O 1.67 -1.03 -0.22", "O 0.22 0.70 1.89", "O -1.80 0.96 -0.08", "O -1.14 -1.87 -0.10", "O -0.37 -0.44 -2.12", "O 1.16 1.99 -0.45", "Zn 1.65 -1.01 1.99", "Ga -1.75 0.95 2.01", "In 0.72 1.33 -2.47", "In -2.55 -0.74 -1.45", "In 0.59 -2.49 -1.69", "Zn 1.35 2.45 1.67", "O 0.39 -2.44 2.12", "O -2.48 -0.76 2.05", "Ga -1.47 -2.37 1.82", "O -0.70 2.79 -2.51", "In 3.49 -0.82 -1.31", "O 2.71 0.82 -2.60", "In -2.52 2.58 -1.35", "O 3.51 -0.80 1.96", "O -2.51 2.61 2.04", "O 1.30 -0.76 4.02", "O 1.42 -4.04 -0.40", "O -1.47 0.90 3.94", "O -3.41 0.92 -2.47", "O 2.59 -2.41 -2.46", "In 3.40 2.46 -1.27", "In 0.37 4.19 -1.25", "O 4.33 0.85 -0.20", "O -1.53 4.15 -0.19", "O -4.36 -0.79 -0.33", "Ga 0.36 0.85 4.35"]}, "notes_on_the_results": {"doubts": ["In r²SCAN a form with the displaced host atom further from the guest, or the host further rearranged, lies up to 0.9 eV below the lowest compact form. It isn't the zero here, so the barrier may be too low by that much, or the defect may break up before it travels."]}, "warnings_in_any_run_including_those_set_aside": {"cutoff_below_recommended": "The cutoff of 420 eV is below the recommended 500 eV.", "changed_orbitals": "An atom's p, d or f electrons moved to other orbitals or atoms between two SCF runs.", "lost_moment": "An atom or the cell lost its initial magnetic moment.", "neb_end_point": "The last end point is at least 0.061 eV higher than another geometry on the same side of the energy maximum, so the barrier from this end point is underestimated.", "no_starting_moments": "The calculation may have missed a lower-energy magnetic state."}, "run_times": ["a first look at one charge, with several r²SCAN relaxations side by side, in our DFT code (85 atoms): 397 s on 16 vCPUs (AMD EPYC).", "a stretch of the search, which is many r²SCAN relaxations and elastic bands, in our DFT code, 8 runs (85 to 253 atoms): 857 to 7,037 s each on 16 vCPUs (AMD EPYC, Intel Xeon).", "r²SCAN single point, in our DFT code, 2 runs (85 atoms): 20 to 21 s each on 16 vCPUs (AMD EPYC).", "r²SCAN single point, at the higher cutoff and on the finer mesh, in our DFT code, 6 runs (253 atoms): 278 to 392 s each on 16 vCPUs (AMD EPYC).", "relaxations in r²SCAN and then in HSE06, in our DFT code, 3 runs (85 atoms): 83 to 88 s each on 16 vCPUs (AMD EPYC).", "elastic bands in r²SCAN and then in HSE06, with their ends' relaxations, in our DFT code, 3 runs (85 atoms): 372 to 551 s each on 16 vCPUs (AMD EPYC).", "HSE06 single point, in our DFT code (85 atoms): 58 s on 16 vCPUs (Intel Xeon).", "r²SCAN single points that test a closed shell against spin-polarised states, in our DFT code (253 atoms): 588 s on 16 vCPUs (AMD EPYC).", "r²SCAN and HSE06 single points that test a closed shell against spin-polarised states, in our DFT code, 2 runs (85 atoms): 189 to 245 s each on 16 vCPUs (AMD EPYC)."]}